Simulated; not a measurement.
{"formula": "BiTi2TaO8", "space_group": "C2/m", "property": "band gap under pressure", "method": {"name": "r²SCAN, from cells of slightly less and more volume with the shape and atoms relaxed, at 0 K", "program": "dft", "known_error": "In our tests of r²SCAN on nine mostly stiff crystals without moments, the gap's dE/d ln V was on average 1.0 eV from the measured one and its dE/dP 7 meV per GPa, though a soft crystal's error per GPa can be many times that."}, "notes": ["The slopes leave out spin–orbit coupling, which can change them."], "caution": "Some of these results are doubtful; see the notes after them.", "values": {"gap_slope_with_pressure_meV_per_GPa": null, "gap_slope_with_log_volume_eV": null, "least_direct_gap_slope_with_log_volume_eV": null, "hydrostatic_bulk_modulus_GPa": 74.2}, "structure": {"cell": {"a": 7.212, "b": 6.452, "c": 6.64, "beta": 96.25}, "sites": [["Bi", "2a", 0, 0, 0], ["Ti", "4i", 0.4474, 0, 0.7638], ["Ta", "2c", 0, 0, 0.5], ["O", "4i", 0.2749, 0, 0.5401], ["O", "4i", 0.3258, 0, 0.9872], ["O", "8j", -0.0022, 0.2131, 0.2819]], "relaxed_in": "r²SCAN", "starting_structure": "a calculated one from the Alexandria database"}, "ground_state": {"method": "r²SCAN", "program": "dft", "energy_above_hull_meV_per_atom": 114, "band_gap_eV": 2.52, "band_gap_with_spin_orbit_eV": 2.45, "magnetic_order": "none"}, "notes_on_the_results": {"notes": ["With 2% less and more volume (steps of 0.02 in ln V), and the shape and atoms relaxed, the pressure changes by +1.42 and −1.55 GPa, which is a bulk modulus of 74.2 GPa. Each 1% of volume changes a by 0.79%, b by −0.11% and c by 0.39%, and the angles too.", "The r²SCAN gap changes by −161 meV when squeezed and by +145 meV when stretched. Those make no single slope. The squeezed side alone gives a dE/d ln V of 8.05 eV and the stretched side 7.26, and neither counts as a result.", "The least direct gap changes by −107 meV when squeezed and by +93 meV when stretched. Those make no single slope. The squeezed side alone gives a dE/d ln V of 5.37 eV and the stretched side 4.66, and neither counts as a result.", "The remaining notes are on the crystal's structure and ground state.", "Without spin–orbit coupling, a wide gap in r²SCAN of an oxide of Bi is typically within about 10% of the measured edge of absorption."]}, "run_times": {"this_property": ["r²SCAN relaxation in a fixed cell, 9 runs (12 atoms, 256 k-points): from 12 s (4 steps) to 24 s (6 steps) on 16 vCPUs (AMD EPYC), summing to 2.4 min.", "r²SCAN single point with band energies, 3 runs (12 atoms, 64 k-points, bands at 43 k-points): 8 to 9 s each on 4 vCPUs (AMD EPYC), summing to 26 s.", "Together these used 40 vCPU-minutes."]}}